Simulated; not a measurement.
{"formula": "ZnSiO3", "space_group": "C2/c", "property": "effective masses", "method": {"name": "r²SCAN without spin–orbit coupling or phonons, as the bare bands' conductivity masses, averaged over each edge's carriers at 300 K", "program": "The DFT code and BoltzTraP2 26.3.1", "known_error": "We have no test on bands as narrow as its holes', whose masses depend strongly on the functional, and whose real carriers often hop as small polarons, while in our tests the electrons' masses of 12 semiconductors were 8% off HSE06's."}, "notes": ["A carrier's mass is the harmonic mean over directions.", "The distance to the next band is the least at one k-point, among the states within 0.1 eV of the edge.", "Coordinates of k are in the reciprocal axes of the conventional cell.", "The remaining notes are on the crystal's structure and ground state.", "The measured crystal that matches it was made under high pressure, and may be only metastable at normal pressure.", "The gap in r²SCAN is typically 20 to 30% too narrow, by our tests."], "structure": {"cell": {"a": 9.8, "b": 9.204, "c": 5.294, "beta": 111.73}, "sites": [["Zn", "4e", 0, 0.109, 0.25], ["Zn", "4e", 0, 0.7661, 0.25], ["Si", "8f", 0.1976, 0.4154, 0.2334], ["O", "8f", 0.1207, 0.2606, 0.1253], ["O", "8f", 0.1231, 0.0865, 0.644], ["O", "8f", 0.1448, 0.4735, 0.4737]], "relaxed_in": "r²SCAN", "starting_structure": "a calculated one from the Materials Project"}, "values": {"electron_mass_mₑ": 0.43, "electron_masses_by_direction_mₑ": {"at 17° from the normal to the ab plane": 0.38, "along b": 0.45, "at 17° from a": 0.48}, "electron_density_of_states_mass_mₑ": 0.43, "effective_density_of_conduction_states_at_300_K_per_cm3": 7e+18, "conduction_bottom_at": "Γ", "distance_to_the_next_conduction_band_eV": 2.71, "hole_mass_mₑ": 4.2, "hole_masses_by_direction_mₑ": {"at 8° from c": 3.1, "along b": 3.7, "at 8° from the normal to the bc plane": 7.4}, "hole_density_of_states_mass_mₑ": 4.5, "effective_density_of_valence_states_at_300_K_per_cm3": 2.4e+20, "valence_top_at": "zone-boundary point k = (0, 1, 0)", "distance_to_the_next_valence_band_eV": 0.0}, "ground_state": {"method": "r²SCAN", "program": "dft", "energy_above_hull_meV_per_atom": 28, "magnetic_order": "none"}, "notes_on_the_results": {"notes": ["The remaining notes are on the crystal's structure and ground state.", "The crystal's relaxation began in space group P2_1/c with 40 atoms in the primitive cell, and ended within 0.03 Å of the higher symmetry of space group C2/c."]}, "run_times": {"this_property": ["r²SCAN single point with band energies, 5 runs (20 atoms, 45 k-points): from 8 s (bands at 84 k-points) to 14 s (bands at 304 k-points) on 16 vCPUs (AMD EPYC), summing to 58 s.", "BoltzTraP2, band interpolation and Boltzmann transport (20 atoms, 7 bands, 595 irreducible k-points): 7 s on 4 vCPUs (Intel Xeon).", "Together these used 16 vCPU-minutes."]}}